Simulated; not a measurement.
{"material": "amorphous Ge₂₅Sb₂₅Te₂₆Se₂₄", "family": "infrared chalcogenide glasses", "design": {"base": "Se", "second": "Ge", "second_percent": 25, "third": "Te", "third_percent": 26, "fourth": "Sb", "fourth_percent": 25}, "nominal_atomic_percent": {"Ge": 25.0, "Sb": 25.0, "Se": 24.0, "Te": 26.0}, "method": "One cell of this glass, which learned potentials quenched from the melt and DFT then relaxed. One cell's values scatter about the glass's. The melts were cooled under a load, which was chosen to bring six trial glasses near their measured densities. So fast a quench leaves more disorder than a real glass has, and the composition may really crystallise or unmix. VASP then calculated the cells in r²SCAN+rVV10 at one k-point, without spin. A cell counts as relaxed if no force is over 0.15 eV/Å. A learned potential proposes how the ions follow a strain or a field, and directions in which it slides are pinned. That can leave one cell's modulus a fifth too high. The moduli are Voigt's averages, an upper bound. Neighbours are counted within 0.4 Å of the sum of their covalent radii but not across four-membered rings, and their means are over the atoms. The mean bond length averages each kind of bond's median. The formation energy is from the elements' crystals and molecules, whose runs had their own cutoff and k-meshes, with no correction. The electrons' responses are plain r²SCAN's. The spectrum is of independent electrons on a finer mesh, with the empty bands raised by HSE06's shift. Tauc's line is fitted where α is 100,000 to 400,000 per cm. The index is at 1550 nm, from that spectrum alone. The index leaves out the defects' absorption, below the Tauc gap or under 0.25 eV in r²SCAN. A nearly gapless cell's index can be a fifth from the others'.", "check_against_measurements": {"summary": "Against measurements on chalcogenide films and glasses, this method's mean error, and its root-mean-square error in a change, were: density 3% low and 4% (32 cases, and 1 with no value); Young's modulus 14% low and 20% (32 cases); index 7% high and 11% (18 cases); dielectric constant κ 4% high and 24% (8 cases, and 2 with no value); Tauc gap 22% low and 29% (27 cases). Over amorphous materials of all sorts, they were 1% high and 2% for 50 bond lengths, and 1% high and 13% for 53 coordination numbers. Between like materials the Tauc gap did no better than predicting no change. There were too few cases to judge dielectric constant κ. No formation energy or thermal conductivity was compared.", "properties": {"density": {"bar": "met", "least_change_taken_as_resolved": "10%"}, "Young's modulus": {"bar": "missed, with an error in a change of 20%, against a bar of 13% and 44% for predicting no change", "least_change_taken_as_resolved": "22%"}, "refractive index": {"bar": "missed, with an error in a change of 11%, against a bar of 3.5% and 22% for predicting no change", "least_change_taken_as_resolved": "13%"}, "mean bond length": {"bar": "missed, with an error in a change of 2.7% among films, against a bar of 2% and 22% for predicting no change", "least_change_taken_as_resolved": "4%"}, "mean coordination number": {"bar": "missed, with an error in a change of 13% (15% among films), against a bar of 10% and 69% for predicting no change", "least_change_taken_as_resolved": "17%"}}, "failed": {"Tauc gap, between like materials": "an error in a change of 29%, against a bar of 9% and 24% for predicting no change"}}, "atoms_in_the_cell": {"Ge": 24, "Sb": 24, "Se": 23, "Te": 25}, "density_g_per_cm3": 5.487, "youngs_modulus_gpa": 26.086, "mean_coordination": 2.812, "mean_bond_length_angstrom": 2.698, "formation_energy_ev_per_atom": -0.026, "refractive_index": 4.34, "tauc_gap_ev": 0.749, "bulk_modulus_gpa": 18.275, "shear_modulus_gpa": 10.334, "hse06_gap_between_levels_at_gamma_ev": 0.972, "failures": ["It gave no response to a field. The electrons didn't reach self-consistency."], "structure_from_the_learned_potential": {"cubic_cell_side_angstrom": 14.146, "positions_angstrom": {"Ge": [[4.029, 3.321, 12.585], [4.377, 3.086, 2.444], [0.511, 2.501, 7.13], [0.309, 9.005, 10.895], [2.482, 5.565, 11.394], [11.262, 7.495, 5.217], [6.633, 6.634, 10.521], [11.872, 9.99, 2.273], [10.122, 0.147, 10.024], [7.29, 2.637, 11.038], [4.894, 13.026, 5.716], [6.375, 10.993, 9.643], [7.829, 11.127, 12.909], [3.864, 5.944, 4.552], [13.449, 2.894, 4.986], [1.256, 1.276, 10.479], [0.834, 3.779, 10.47], [7.936, 3.014, 1.339], [9.437, 4.529, 14.102], [12.094, 1.903, 11.999], [5.791, 13.728, 0.206], [4.135, 11.654, 14.085], [13.99, 8.531, 13.306], [11.21, 3.72, 5.916]], "Sb": [[11.815, 12.83, 4.922], [3.007, 3.344, 4.712], [13.564, 9.101, 6.862], [4.769, 1.186, 9.103], [1.564, 9.065, 2.63], [9.096, 10.509, 9.168], [11.191, 8.325, 12.821], [13.535, 12.165, 8.785], [7.558, 2.686, 4.482], [12.075, 4.855, 0.383], [7.314, 10.58, 3.152], [13.367, 13.026, 0.655], [10.363, 6.52, 8.718], [7.834, 5.447, 5.513], [3.186, 6.931, 1.484], [12.302, 9.59, 9.414], [6.316, 2.101, 13.436], [5.854, 8.865, 6.417], [12.302, 3.771, 10.007], [4.25, 8.192, 13.184], [2.192, 8.454, 7.599], [11.808, 1.159, 1.773], [2.731, 13.41, 3.182], [9.677, 14.056, 3.321]], "Se": [[9.334, 8.02, 6.884], [13.466, 11.702, 2.981], [12.565, 1.884, 8.177], [1.776, 4.153, 8.243], [5.539, 3.735, 9.885], [5.845, 6.207, 12.856], [2.885, 3.175, 0.652], [13.58, 0.635, 4.178], [3.585, 9.94, 5.785], [6.079, 12.29, 11.603], [6.451, 8.256, 3.891], [12.258, 5.872, 12.141], [9.713, 1.511, 5.452], [9.824, 12.08, 11.163], [5.931, 9.829, 0.207], [0.918, 6.947, 9.862], [1.668, 14.034, 0.905], [4.049, 11.291, 2.458], [7.966, 12.904, 0.632], [7.768, 0.933, 9.457], [1.166, 10.211, 0.228], [0.171, 11.578, 6.326], [6.192, 4.616, 2.182]], "Te": [[10.307, 5.182, 3.798], [3.424, 0.652, 11.768], [1.475, 6.782, 5.369], [1.135, 6.222, 13.766], [5.427, 1.692, 6.181], [8.893, 4.224, 7.83], [5.085, 6.113, 6.95], [13.527, 13.873, 11.515], [8.505, 8.541, 11.238], [0.646, 4.093, 3.126], [10.128, 1.02, 13.446], [9.471, 7.157, 0.64], [4.934, 8.792, 9.789], [10.111, 10.058, 4.182], [5.298, 0.563, 2.661], [10.88, 10.943, 0.119], [7.353, 12.005, 5.631], [13.842, 2.768, 13.724], [1.83, 0.353, 8.011], [1.833, 10.949, 10.115], [9.043, 4.523, 11.476], [4.566, 12.424, 8.334], [10.576, 12.882, 7.741], [13.133, 7.738, 2.506], [12.705, 5.877, 7.179]]}}, "structure_relaxed_by_dft": {"cubic_cell_side_angstrom": 14.305, "positions_angstrom": {"Ge": [[3.932, 3.383, 12.791], [4.563, 3.145, 2.497], [0.43, 2.509, 7.124], [0.229, 9.178, 10.925], [2.429, 5.669, 11.399], [11.013, 7.168, 4.905], [6.875, 7.322, 10.811], [12.133, 10.057, 2.512], [10.606, 0.114, 10.05], [7.207, 2.752, 11.241], [5.163, 13.368, 5.789], [6.408, 11.348, 9.804], [6.916, 11.047, 13.359], [4.109, 5.997, 4.589], [13.635, 2.958, 4.934], [1.209, 1.345, 10.467], [0.772, 3.851, 10.481], [7.796, 3.161, 1.151], [9.8, 3.716, 14.07], [12.404, 2.087, 12.177], [5.564, 13.865, 0.203], [3.297, 12.219, 0.266], [14.214, 8.723, 13.406], [11.272, 3.418, 5.897]], "Sb": [[12.284, 13.02, 4.894], [3.186, 3.403, 4.764], [13.909, 9.348, 6.671], [4.991, 1.351, 9.09], [1.627, 8.891, 2.991], [9.215, 10.922, 9.512], [11.496, 8.5, 13.079], [13.829, 12.295, 8.738], [8.118, 2.853, 3.92], [12.078, 5.011, 0.462], [8.007, 10.516, 3.457], [13.662, 13.037, 0.64], [10.374, 6.089, 8.649], [7.68, 5.672, 5.7], [3.14, 6.937, 1.385], [12.5, 9.683, 9.216], [6.202, 2.069, 13.585], [5.972, 9.052, 6.606], [12.366, 3.87, 10.115], [4.118, 8.553, 13.482], [2.281, 8.488, 7.508], [12.289, 1.093, 1.789], [3.051, 13.753, 3.622], [10.18, 13.788, 2.998]], "Se": [[9.138, 7.644, 6.786], [13.817, 11.787, 3.022], [12.524, 2.091, 8.134], [1.596, 4.256, 8.207], [5.526, 3.933, 10.091], [5.601, 6.547, 12.781], [2.976, 3.124, 0.804], [13.965, 0.718, 4.021], [3.725, 9.951, 5.758], [5.419, 12.117, 11.882], [6.879, 8.262, 4.048], [12.378, 5.968, 12.342], [9.68, 1.093, 5.046], [9.903, 12.471, 11.445], [5.884, 9.697, 0.703], [0.844, 7.085, 9.948], [1.853, 14.132, 1.161], [4.026, 11.601, 2.608], [7.772, 12.829, 0.407], [7.474, 0.768, 9.956], [1.12, 10.261, 0.446], [0.583, 11.766, 6.373], [6.3, 4.837, 2.071]], "Te": [[10.241, 4.793, 3.532], [3.26, 0.771, 11.94], [1.62, 6.771, 5.31], [1.078, 6.318, 13.816], [5.836, 1.659, 6.311], [8.78, 3.919, 7.767], [5.199, 6.171, 7.102], [13.463, 14.124, 11.395], [8.399, 9.345, 12.03], [0.849, 4.122, 3.173], [10.349, 1.132, 13.569], [10.108, 7.289, 0.884], [5.06, 9.063, 9.692], [10.677, 10.265, 4.717], [5.596, 0.641, 2.741], [11.003, 11.106, 0.45], [7.475, 11.967, 5.856], [14.183, 2.905, 13.792], [1.758, 0.411, 8.013], [1.736, 11.221, 10.335], [9.009, 4.564, 11.729], [4.592, 12.698, 8.354], [10.572, 13.007, 7.809], [13.329, 7.732, 2.597], [12.558, 5.863, 6.8]]}}, "run_times": ["melt and quench on a learned NEP in LAMMPS, and an anneal on PET-MAD-S 1.6, 6 runs (96 to 104 atoms): 1,272 to 1,415 s each on 4 vCPUs (AMD EPYC).", "r²SCAN+rVV10 relaxation in VASP, 6 runs (96 to 104 atoms): 899 to 2,007 s each on 16 vCPUs (AMD EPYC).", "r²SCAN response to a field in VASP, with no result, 2 runs: 7,175 to 13,048 s each on 16 vCPUs (AMD EPYC).", "r²SCAN+rVV10 elastic constants in VASP, 6 runs (96 to 104 atoms): 987 to 1,836 s each on 16 vCPUs (AMD EPYC).", "HSE06 levels in VASP, 4 runs (96 to 104 atoms): 160 to 229 s each on 16 vCPUs (AMD EPYC, Intel Xeon).", "r²SCAN optical spectrum in VASP, 4 runs (96 to 104 atoms): 539 to 778 s each on 16 vCPUs (AMD EPYC).", "r²SCAN response to a field in VASP, 2 runs (104 atoms): 2,821 to 10,942 s each on 16 vCPUs (AMD EPYC).", "r²SCAN+rVV10 force constants in VASP (104 atoms): 785 s on 16 vCPUs (AMD EPYC)."]}